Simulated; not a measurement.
{"formula": "Na2CrVN4", "space_group": "I-4", "property": "band gap", "method": {"name": "HSE06, without phonons or spin–orbit coupling", "program": "dft", "known_error": "In our tests on 44 magnetic insulators of 3d metals, HSE06 missed the measured gap, mostly an edge of absorption, by 0.7 eV on average, and was usually too wide."}, "notes": ["HSE06 can open a false gap in a magnetic chalcogenide, pnictide or intermetallic compound of V, Cr, Fe, Co or Ni that is really a metal, or make a real gap far too wide: in one of our tests three times the measured one.", "Coordinates of k are in the reciprocal axes of the conventional cell.", "The remaining notes are on the crystal's structure and ground state.", "r²SCAN can give a metal moments that are too large, or that the real one lacks, and can choose the wrong order."], "caution": "The crystal's structure or ground state is in some doubt; see the notes after the results.", "structure": {"cell": {"a": 5.111, "c": 8.169}, "sites": [["Na", "2a", 0, 0, 0], ["Na", "2c", 0, 0.5, 0.25], ["Cr", "2b", 0, 0, 0.5], ["V", "2d", 0, 0.5, 0.75], ["N", "8g", 0.1378, 0.2452, 0.624]], "relaxed_in": "r²SCAN", "starting_structure": "a calculated one from the Open Quantum Materials Database"}, "values": {"band_gap_eV": 0.55, "gap_type": "direct", "valence_top_at": "zone-boundary point k = (0, 0, 1)", "conduction_bottom_at": "zone-boundary point k = (0, 0, 1)", "least_direct_gap_eV": 0.55, "sizes_of_the_largest_moments_within_atomic_spheres_μB": {"Cr": 0.87, "V": 0.21}}, "ground_state": {"method": "r²SCAN", "program": "dft", "energy_above_hull_meV_per_atom": 64, "band_gap_eV": 0.0, "magnetic_order": "ferromagnetic"}, "notes_on_the_results": {"notes": ["Both edges belong to the majority spin.", "The structure was relaxed as a metal's, since r²SCAN leaves it no gap.", "The remaining notes are on the crystal's structure and ground state.", "The Cr and V ions lie on a symmetry axis and, by a rough count from the net moment, may have their d level partly filled, and no run started from a Jahn–Teller distortion that alternates from ion to ion. So r²SCAN could have missed a gap that needs such a distortion, or an order of the orbitals or charges.", "The ground state's bands, in r²SCAN, touch or overlap only slightly, and that functional can close a real gap."]}, "run_times": {"this_property": ["HSE06 single point with band energies, 3 runs (8 atoms, 128 k-points, spin-polarised): from 17 s (bands at 3 k-points) to 1.7 min (bands at 7 k-points) on 16 vCPUs, summing to 2.6 min.", "PBEsol+U single point, 4 runs (8 atoms, 3×3×3 k-mesh, spin-polarised): 6 to 16 s each on 4 vCPUs (Intel Xeon), summing to 47 s.", "PBEsol+U search for the lowest filling of the orbitals (8 atoms, 3×3×3 k-mesh, spin-polarised, light settings): 40 s on 4 vCPUs (Intel Xeon).", "Together these used 47 vCPU-minutes."]}}